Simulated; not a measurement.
{"formula": "MgHfPt2", "space_group": "P4/mmm", "property": "plasma frequency and Fermi velocity", "method": {"name": "r²SCAN", "program": "The DFT code and BoltzTraP2 26.3.1", "known_error": "In our tests on 28 metals, its plasma frequencies missed the measured ones by 13% in the median and were mostly too high, most of all in the magnets Fe and FeSn, at 1.7 and 2.6 times the measured."}, "notes": ["BoltzTraP2 interpolated the bands from 660 irreducible k-points. The sums over the Fermi surface are at 300 K, without spin–orbit coupling. The plasma frequency is Drude's, unscreened. All electrons are taken to have one mean free path λ, which isn't calculated. Correlations that make electrons heavier are left out."], "caution": "The crystal's structure or ground state is in some doubt; see the notes after the results.", "structure": {"cell": {"a": 3.271, "c": 6.469}, "sites": [["Mg", "1a", 0, 0, 0], ["Hf", "1b", 0, 0, 0.5], ["Pt", "2h", 0.5, 0.5, 0.256]], "relaxed_in": "r²SCAN", "starting_structure": "a guess, made by putting other elements into a known structure and scaling its cell"}, "values": {"plasma_frequency_eV": 6.67, "rms_fermi_velocity_1e5_m_per_s": 8.1, "resistivity_times_mean_free_path_1e-16_ohm_m2": 9.18, "lowest_plasma_frequency_eV": 6.45, "highest_plasma_frequency_eV": 7.09, "resistivity_times_mean_free_path_along_best_axis_1e-16_ohm_m2": 7.74, "resistivity_times_mean_free_path_along_worst_axis_1e-16_ohm_m2": 10.1}, "ground_state": {"method": "r²SCAN", "program": "dft", "energy_above_hull_meV_per_atom": 43, "magnetic_order": "none"}, "notes_on_the_results": {"notes": ["The plasma frequency is 6.45 eV in the ab plane and 7.09 along c, with a root mean square of 6.67. On their own k-mesh, these sums have 0.45 states per eV and atom at the Fermi level.", "The resistivity times λ is 10.1 × 10⁻¹⁶ Ω m² in the ab plane and 7.74 along c, with a harmonic mean of 9.18.", "The remaining notes are on the crystal's structure and ground state.", "The crystal's relaxation moved far from the starting structure.", "Another structure of this formula, one from the Materials Project in space group Fm-3m, lies 33 meV per atom below the crystal."]}, "run_times": {"this_property": ["r²SCAN single point with band energies, 5 runs (4 atoms, 600 k-points): from 13 s (bands at 108 k-points) to 19 s (bands at 660 k-points) on 4 vCPUs (Intel Xeon), summing to 80 s.", "BoltzTraP2, band interpolation and Boltzmann transport, 3 runs (4 atoms, 3 bands): from 8 s (108 irreducible k-points) to 9 s (256 irreducible k-points) on 4 vCPUs (AMD EPYC), summing to 25 s.", "Together these used 7.0 vCPU-minutes."]}}